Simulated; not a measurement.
{"formula": "TiNiPdZn", "space_group": "I-4m2", "property": "Bader charges", "method": {"name": "r²SCAN, with Bader's analysis of the density", "program": "our DFT code", "known_error": "In our tests on over 100 crystals, our DFT code's and VASP's mean charges of an element differed by 0.01 e in the median, and by about 0.3 e at most, in perchlorates, where our DFT code's match a calculation with all the electrons."}, "notes": ["A Bader charge is not an oxidation state: in a salt it's usually smaller, and in an alloy it also counts how the atoms share the space.", "Our own script averages the atoms' charges, and gives any maximum of the density on a bond between two like atoms of a non-metal or metalloid to those atoms.", "Electrons between the atoms, as in an electride, count as an atom's unless the density has a maximum there."], "structure": {"cell": {"a": 3.845, "c": 7.262}, "sites": [["Ti", "2a", 0, 0, 0], ["Ni", "2c", 0, 0.5, 0.25], ["Pd", "2d", 0, 0.5, 0.75], ["Zn", "2b", 0, 0, 0.5]], "relaxed_in": "r²SCAN", "starting_structure": "a calculated one from the Alexandria database"}, "values": {"mean_charges_e": {"Ti": 1.44, "Ni": -0.5, "Pd": -0.96, "Zn": 0.02}, "mean_basin_volumes_Å3": {"Ti": 9.7, "Ni": 13.7, "Pd": 17.8, "Zn": 12.5}}, "ground_state": {"method": "r²SCAN", "program": "our DFT code", "energy_above_hull_meV_per_atom": 29, "magnetic_order": "none"}, "run_times": {"this_property": ["Our DFT code, r²SCAN single point with Bader charges (4 atoms, 3,888 k-points): 36 s on 4 vCPUs (AMD EPYC)."]}}